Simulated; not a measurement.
{"formula": "CaAu8Al2", "space_group": "C2/m", "property": "orbital make-up of the electronic states", "method": {"name": "r²SCAN, with Löwdin's projections of the states", "program": "our DFT code", "known_error": "In our tests on 61 crystals, our DFT code and VASP agreed within 0.05 eV on a centre and 1 point on a share nine times in ten, but another choice of orbitals often changes a share by 10 to 60% of itself, and typically moves a centre by 0.1 eV, or by 0.3 for an early metal's d and 0.7 for a metal's p."}, "notes": ["Our DFT code projects the states on free atoms' orbitals, made orthogonal by Löwdin's method, and our own script averages over energy, so counts and shares are approximate.", "A shell's centre is the mean energy of the middle 80% of its filled states, over all its element's atoms, and its marks are the means around their 10% and 90% points. Its count includes its share of the bonds, so a formally empty shell has one too.", "Energies are from the Fermi level, and states are counted down to −12 eV, or −17 for Al 3p. A shell may have gaps between its marks, so its centre is a mean and needn't be a level. Weight in a distant band can pull a mark far out, and the centre too.", "Densities of states are of both spins, and are converged to about 5%, except beside narrow peaks and in dips. Those at the Fermi level are averaged over about 0.1 eV, so beside a steep edge they take in its tail.", "The empty d shell of Ca is projected on for the shares, and not for the counts.", "The d shell of Ca is wide enough to take in part of the neighbours' states, so its weight at the Fermi level can be too high.", "These states are calculated without spin–orbit coupling, which would split Au 5d."], "caution": "Some of these results are doubtful; see the notes after them.", "values": {"filled_shells": {"Au 5d": {"electrons_per_atom": 9.7, "centre_eV": -4.85, "lower_mark_eV": -6.6, "upper_mark_eV": -3.1}, "Al 3p": {"electrons_per_atom": 2.5, "centre_eV": -4.36, "lower_mark_eV": -7.7, "upper_mark_eV": -0.7}}, "states_at_the_fermi_level_per_eV_per_atom": 0.26, "mean_states_per_eV_per_atom_in_ranges_from_the_fermi_level": {"−1.5 to 0 eV": 0.29, "−0.3 to 0 eV": 0.27, "0 to 0.3 eV": 0.25, "0 to 1.5 eV": 0.29}, "shares_at_the_fermi_level_percent": {"Al 3p": 25, "Au 5d": 18, "Ca 3d": 8, "the rest": 49}, "states_at_the_fermi_level_per_eV_per_atom_of_its_element": {"Ca 3d": 0.24, "Au 5d": 0.066, "Al 3p": 0.35}}, "structure": {"cell": {"a": 14.185, "b": 4.17, "c": 7.682, "beta": 116.83}, "sites": [["Ca", "2a", 0, 0, 0], ["Au", "4i", 0.1003, 0, 0.4742], ["Au", "4i", 0.1862, 0, 0.8945], ["Au", "4i", 0.3303, 0, 0.6922], ["Au", "4i", 0.4603, 0, 0.2699], ["Al", "4i", 0.2792, 0, 0.2912]], "relaxed_in": "r²SCAN", "starting_structure": "a calculated one from the Alexandria database"}, "ground_state": {"method": "r²SCAN", "program": "our DFT code", "energy_above_hull_meV_per_atom": 39, "magnetic_order": "none"}, "notes_on_the_results": {"notes": ["Within 1.5 eV of the Fermi level the density of states, per eV and atom and averaged over about 0.1 eV, is highest (0.36) at +1.15 eV. Within 1.5 eV of the Fermi level it is lowest (0.24) at +0.90 eV.", "The rest of the states lies in shells that aren't named, such as most elements' outer s, or in no orbital, as between the atoms. At the Fermi level it is so large that the named shells are a poor description. Most metals' empty p shells aren't projected on, so their neighbours' counts and shares take in part of that weight."]}, "run_times": {"this_property": ["Our DFT code, r²SCAN single point with density of states, 2 runs (11 atoms, 405 k-points, 2,890-point k-mesh for the density of states): 67 to 81 s each on 16 vCPUs (AMD EPYC).", "Of these, the runs added for the analysis of the shells (methods run: r²SCAN) used 22 vCPU-minutes.", "Of these, the runs added for the analysis of the Fermi level (methods run: r²SCAN) used 18 vCPU-minutes.", "A calculation may also rest on runs that weren't added for it."]}}